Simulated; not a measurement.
{"formula": "V3Ga2N", "space_group": "P4_132", "property": "optical response and colour of a metal", "method": {"name": "r²SCAN", "program": "dft", "known_error": "In our tests on 21 metals, its reflectance near 633 nm missed the measured one by 4 percentage points in the median, but by 19 to 28 in copper, TiN and AuAl₂, and in an earlier test by 38 in VN."}, "notes": ["The spectrum is that of independent particles, without local fields or spin–orbit coupling. The free electrons' damping isn't calculated, but taken as 0.1 eV. The transitions between bands are smeared by 0.1 eV, and their lifetimes, which would smooth peaks and dips, are left out.", "A reflectance is a flat surface's at normal incidence, and the colour is that of its mirror reflection in daylight. They and ε are means over polarisations. The film is free-standing and has that mean ε, and the sunlight is AM1.5G. The sphere is far smaller than the wavelength, and a value for a range is a mean over photon energy. The dip is the lowest clear local minimum from 390 to 750 nm, and its place is only rough.", "The lowest plasmon is taken as the first energy at which ε₁ rises through zero with an ε₂ under 2, or under 5 if that zero is sharp. The strongest peak of energy loss can lie far higher. Over 8 eV ε₁ often grazes zero, so the plasmon can be many eV wide, and another zero could have counted. Its energy hasn't been tested against measurement."], "values": {"unscreened_plasma_energy_of_free_electrons_eV": 1.3, "lowest_plasmon_eV": 18.29, "interband_onset_eV": null, "reflectance_percent": {"450 nm": 44, "550 nm": 50, "633 nm": 52, "650 nm": 52}, "permittivity_at_633_nm": {"ε1": 2.2, "ε2": 20}, "dip_in_reflectance": {"wavelength_nm": 430, "reflectance_percent": 43}, "interband_ε2": {"0.5 eV": 88, "0.75 eV": 64, "1 eV": 50, "1.25 eV": 34, "1.5 eV": 24, "2 eV": 20, "3 eV": 14, "5 eV": 12}, "colour_CIELAB": {"L*": 76, "a*": 0, "b*": 6, "C*": 6}, "sunlight_absorbed_by_an_opaque_piece_percent": 43, "daylight_through_a_10_nm_film_percent": 25, "absorption_of_a_small_sphere_in_water_um2_per_um3": {"400 to 700 nm": 14, "700 to 1350 nm": 5.1}, "mean_interband_ε2_from_800_to_2500_nm": 50}, "structure": {"cell": {"a": 6.557}, "sites": [["V", "12d", 0.125, 0.2071, 0.4571], ["Ga", "8c", 0.0691, 0.0691, 0.0691], ["N", "4a", 0.375, 0.375, 0.375]], "relaxed_in": "r²SCAN", "starting_structure": "a calculated one from the Materials Project"}, "ground_state": {"method": "r²SCAN", "program": "dft", "energy_above_hull_meV_per_atom": 5, "magnetic_order": "none"}, "notes_on_the_results": {"notes": ["The mean ε₁ first rises through zero at 0.89 eV, but with an ε₂ of 52 that is too damped to count as a plasmon. The lowest zero that is sharp, or has little loss, is the plasmon at 18.29 eV.", "The mean ε₂ of the transitions between bands is already over 1 at 0.3 eV, the lowest energy that is looked at, so no onset is given. A clear window, in which it stays under 1 just above the plasmon, is looked for only where the plasmon lies under 5 eV.", "The absorption of a small sphere of it in water has no strong, clear peak between 0.5 and 5 eV, but rises to 39 μm² per μm³ by 5 eV. The sphere's plasmon needs ε₁ near −3.5 and a small ε₂."]}, "run_times": {"this_property": ["r²SCAN single point with independent-particle optics (24 atoms, 256 k-points, 151 empty bands): 30 min on 4 vCPUs (AMD EPYC)."]}}